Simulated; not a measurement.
{"formula": "SrLa2Y", "space_group": "R-3m", "property": "a calculation that gave no result", "of": {"calculation": "magnetocrystalline anisotropy", "settings": {"functional": "r2SCAN", "self-consistent": false}}, "method": {"name": "magnetocrystalline anisotropy, for the crystal as relaxed in r²SCAN", "program": "dft"}, "caution": "The crystal's structure or ground state is in some doubt; see the notes after the results.", "structure": {"cell": {"a": 3.823, "c": 38.467}, "sites": [["Sr", "3a", 0, 0, 0], ["La", "6c", 0, 0, 0.2429], ["Y", "3b", 0, 0, 0.5]], "relaxed_in": "r²SCAN", "starting_structure": "a calculated one from the Alexandria database"}, "ground_state": {"method": "r²SCAN", "program": "dft", "energy_above_hull_meV_per_atom": 97, "magnetic_order": "ferromagnetic", "kind_of_order_is_decided_in_this_method": false}, "notes_on_the_results": {"notes": ["The anisotropy is not settled, since the spins' response to spin–orbit coupling could not be solved.", "The remaining notes are on the crystal's structure and ground state.", "The magnetic order is undecided, since a rougher run with opposed spins, which are slight within the atomic spheres, ended near or below parallel spins and wasn't followed up. DFT often gives a metal weak moments that the real one lacks, so this one's may not be real."]}, "run_times": {"this_calculation": ["r²SCAN single point with force-theorem magnetic anisotropy, stopped by an error, 2 runs (4 atoms, 256 k-points, spin-polarised): 28 to 36 s each on 16 vCPUs (Intel Xeon)."]}}